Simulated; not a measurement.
{"formula": "Hg2IrF8", "space_group": "C2/m", "property": "band gap", "method": {"name": "HSE06, without phonons or spin–orbit coupling", "program": "The DFT code (and the DFT code for the ground state's spin–orbit coupling)", "known_error": "In our one test on a magnet of a 4d or 5d metal HSE06's gap was about 2 eV wider than the measured one, and in 44 magnetic insulators of 3d metals it missed by 0.7 eV on average."}, "notes": ["The least direct gap is taken within one spin.", "HSE06 with spin–orbit coupling isn't set up here for magnets.", "Spin–orbit coupling, which is left out, may change this gap.", "An atomic sphere holds only a third to three quarters of a 4d or 5d ion's spin.", "Coordinates of k are in the reciprocal axes of the conventional cell.", "The remaining notes are on the crystal's structure and ground state.", "The magnetic orders were compared without spin–orbit coupling, which is strong on Ir, and can change which is lowest.", "r²SCAN can choose the wrong magnetic order, or give one to a crystal that really has none."], "caution": "The crystal's structure or ground state is in some doubt; see the notes after the results.", "structure": {"cell": {"a": 9.57, "b": 7.445, "c": 4.633, "beta": 109.65}, "sites": [["Hg", "4i", 0.3431, 0, 0.6385], ["Ir", "2a", 0, 0, 0], ["F", "4i", 0.121, 0, 0.7455], ["F", "4i", 0.41, 0, 0.1897], ["F", "8j", 0.1398, 0.1737, 0.2583]], "relaxed_in": "r²SCAN", "starting_structure": "a calculated one from the Alexandria database"}, "values": {"band_gap_eV": 2.04, "gap_type": "indirect", "valence_top_at": "zone-boundary point k = (1, 0, −0.5)", "conduction_bottom_at": "zone-boundary point k = (0, 0, 0.5)", "least_direct_gap_eV": 2.09, "least_direct_gap_at": "zone-boundary point k = (1, 0, −0.5)", "band_gap_with_spin_orbit_eV": null, "sizes_of_the_largest_moments_within_atomic_spheres_μB": {"Ir": 0.53}}, "ground_state": {"method": "r²SCAN", "program": "The DFT code, and the DFT code for spin–orbit coupling, in r²SCAN's locally collinear form", "energy_above_hull_meV_per_atom": 2, "band_gap_eV": 0.36, "band_gap_with_spin_orbit_eV": 0.71, "magnetic_order": "ferromagnetic", "kind_of_order_is_decided_in_this_method": false}, "notes_on_the_results": {"notes": ["Both edges belong to the minority spin.", "The remaining notes are on the crystal's structure and ground state.", "The magnetic order is undecided, since the lowest states are too close to rank with confidence.", "Spin–orbit coupling takes the ground state's largest spin moment from 0.50 to 0.07 μB.", "The two runs' gaps are 0.73 eV with the coupling and 0.38 eV without it, and the gap that is given adds that change to the ground state's own. The spins' common axis was held where it started, and another may be lower in energy.", "With spin–orbit coupling, Ir's spin density can point many ways within each atom, and r²SCAN has no unique form for that. The run with it takes the locally collinear form, which follows the spin's direction at each point. The gap and Ir's spin can depend strongly on that choice, and on the code. The projected form, which is the DFT code's default and takes only the spin along one axis, tends to give narrower gaps, and the multicollinear form wider ones. None is known to be the most accurate."]}, "run_times": {"this_property": ["HSE06 single point with band energies (11 atoms, 60 k-points, bands at 3 k-points, spin-polarised): 41 s on 16 vCPUs (Intel Xeon)."]}}